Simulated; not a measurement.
{"formula": "In3AsP2", "space_group": "Cc", "property": "point defect", "of": {"defect": "N on P's site", "site": ["P", "4a", 0.3825, 0.417, 0.1282]}, "method": {"name": "r²SCAN+rVV10 supercell at one k-point, searched from several starting structures in PBEsol, corrected for its size, and set against HSE06's band edges", "program": "VASP 6.6.1, with our DFT code for the band edges and the permittivity, and pydefect 0.10.1 for the correction", "known_error": "This sort of defect wasn't checked systematically, but donors' levels deeper than 0.1 eV were 0.4 eV from measured ones on average, and anion vacancies' 0.6 eV; formation energies were 0.5 eV off for Schottky and Frenkel pairs, nearly all in halides, and a like calculation of neutral oxygen vacancies was 0.8 eV off."}, "notes": ["N₂ is taken as no richer than at 1000 K and 1 bar, and all else is at 0 K."], "caution": "Some of these results are doubtful; see the notes after them.", "values": {"host_band_gap_eV": 1.07, "stable_charges": [0], "transition_levels": [], "formation_energy_with_fermi_level_at_valence_band_top_eV": {"0": 1.47, "-1": 3.24}, "formation_energy_with_fermi_level_in_mid_gap_eV": 1.47, "growth_for_these_energies": {"favours_the_defect": "most", "chemical_potentials_from_elements_at_0_K_eV": {"N": -1.03, "P": -0.7}, "in_equilibrium_with": ["elemental In", "N₂ gas at 1000 K and 1 bar", "solid InAs from the Materials Project"]}}, "structure": {"cell": {"a": 7.286, "b": 12.624, "c": 7.284, "beta": 109.45}, "sites": [["In", "4a", 0, 0.083, 0], ["In", "4a", 0.0097, 0.2459, 0.5008], ["In", "4a", 0.0118, 0.4124, 0.0086], ["As", "4a", 0.3821, 0.0842, 0.1275], ["P", "4a", 0.3819, 0.2517, 0.6285], ["P", "4a", 0.3825, 0.417, 0.1282]], "relaxed_in": "r²SCAN+rVV10", "starting_structure": "a calculated one from the Alexandria database"}, "ground_state": {"method": "r²SCAN+rVV10", "program": "our DFT code", "energy_above_hull_meV_per_atom": 2, "magnetic_order": "none"}, "notes_on_the_results": {"notes": ["Charges from +2 to −2 were calculated, in a supercell of 48 atoms whose images lie 11.1 Å apart. There, at one mean-value k-point, away from Γ, VASP relaxed 16 defect structures with PBEsol, and then, with r²SCAN+rVV10, the best at each charge that the defect held. A relaxation stops, often at its first step in the second functional, once it is predicted to gain under 4 meV more in the first or 8 meV in the second, and that gain is counted. One that runs out of steps may have up to 50 meV left. The size correction (after Kumagai and Oba) uses a static permittivity of 13.4. Of two sites it is on the one that is lowest at a charge of 0, by 0.01 eV in PBEsol. Its other charges were started only there, and on another site its levels may differ.", "Aligned by the mean electrostatic potential, HSE06's valence-band top lies 0.20 eV below r²SCAN+rVV10's, and its conduction-band bottom 0.13 eV above r²SCAN+rVV10's, whose gap is 0.74 eV with the supercell's settings. Unless it is said below, a deep level stays put while those edges move, so its depth changes by that edge's shift.", "The defect is neutral at every Fermi level, with no level in the gap.", "At a charge of 0, it has 4 In at 2.24 Å, where P had 4 In at 2.55 Å.", "These energies put the crystal 2 meV per atom above its competing phases of other formulas, which is within the functional's error, so it is taken as level with them, which narrows the chemical potentials' range or fixes them.", "With the Fermi level at the valence-band top, the formation energy is 3.68 eV at a charge of +2, 4.19 eV at +1 and 5.26 eV at −2. By these runs those charges are never stable, and in a larger cell the defect may not keep them.", "At a charge of −1, where it isn't stable, the last carriers may be the band's own, which only so small a cell holds near the defect. An electron that might trap itself beside it wasn't sought. Only the nearest neighbours are listed, so longer bonds may be left out.", "The remaining notes are on the crystal's structure and ground state.", "At its size, the gap in r²SCAN+rVV10 is typically 20 to 40% too narrow, by our tests, and can be under half the real one."]}, "run_times": {"this_property": ["Our DFT code, r²SCAN single point, 2 runs (12 atoms): 7 s (36 k-points) and 27 s (5×5×5 k-mesh) on 4 vCPUs.", "Our DFT code, r²SCAN single point with band energies, 2 runs (12 atoms): 12 s (4×4×4 k-mesh, bands at 4 k-points) and 39 s (80 k-points, bands at 129 k-points) on 4 vCPUs.", "Our DFT code, r²SCAN single point with band energies (12 atoms, 80 k-points, bands at 5 k-points): 8 s on 16 vCPUs (Intel Xeon).", "Our DFT code, HSE06 single point (12 atoms, 60 k-points): 3.5 min on 16 vCPUs (Intel Xeon).", "Our DFT code, r²SCAN DFPT Γ-point phonons, permittivity and Born charges with their ground state (12 atoms, 5×5×5 k-mesh, further k-points of its own for the field's response): 2.0 min on 16 vCPUs (AMD EPYC).", "pydefect, finite-size charge corrections, 17 runs: 1 to 2 s each on 4 vCPUs (Intel Xeon), summing to 32 s.", "Its runs, timed or not, include those on the perfect crystal, and any on an element, but not those behind its hull of competing phases."]}}